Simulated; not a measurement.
{"formula": "SrTiO3", "space_group": "R-3", "property": "orbital make-up of the electronic states", "method": {"name": "r²SCAN, with Löwdin's projections of the states", "program": "our DFT code", "known_error": "In our tests on 61 crystals, our DFT code and VASP agreed within 0.05 eV on a centre and 1 point on a share nine times in ten, but another choice of orbitals often changes a share by 10 to 60% of itself, and typically moves a centre by 0.1 eV, or by 0.3 for an early metal's d and 0.7 for a metal's p."}, "notes": ["Our DFT code projects the states on free atoms' orbitals, made orthogonal by Löwdin's method, and our own script averages over energy, so counts and shares are approximate.", "A shell's centre is the mean energy of the middle 80% of its filled states, over all its element's atoms, and its marks are the means around their 10% and 90% points. Its count includes its share of the bonds, so a formally empty shell has one too.", "What a shell has below the lowest energy that is counted, as in the 2s bands of N, O and F, is left out, so its count can be short.", "Energies are from the valence-band top, and states are counted down to −12 eV. A shell may have gaps between its marks, so its centre is a mean and needn't be a level. Weight in a distant band can pull a mark far out, and the centre too.", "The shares of the highest filled and the lowest empty state are means over any states that are degenerate with them. Those within 0.3 eV can differ, since a flatter band nearby can outweigh that state.", "The rest of the states lies in shells that aren't named, such as most elements' outer s, or in no orbital, as between the atoms. Most metals' empty p shells aren't projected on, so their neighbours' counts and shares take in part of that weight.", "The empty d shell of Sr is projected on for the shares, and not for the counts.", "The d shell of Sr is wide enough to take in part of the neighbours' states, so its weight in the filled states can be too high.", "The remaining notes are on the crystal's structure and ground state.", "In a wide-gap oxide of Ti, V, Nb, Ta, Mo or W, the gap in r²SCAN is typically 0 to 15% below the measured edge of absorption, by our tests."], "caution": "The crystal's structure or ground state is in some doubt; see the notes after the results.", "values": {"filled_shells": {"Ti 3d": {"electrons_per_atom": 2.0, "centre_eV": -2.51, "lower_mark_eV": -3.4, "upper_mark_eV": -0.9}, "O 2p": {"electrons_per_atom": 5.0, "centre_eV": -1.67, "lower_mark_eV": -3.2, "upper_mark_eV": -0.2}}, "shares_within_0.3_eV_of_the_valence_band_top_percent": {"O 2p": 93, "Sr 4d": 2, "Ti 3d": 2, "the rest": 3}, "shares_within_0.3_eV_of_the_conduction_band_bottom_percent": {"Ti 3d": 86, "O 2p": 9, "Sr 4d": 3, "the rest": 2}, "shares_of_the_highest_filled_state_percent": {"O 2p": 94, "Ti 3d": 2, "Sr 4d": 2, "the rest": 2}, "shares_of_the_lowest_empty_state_percent": {"Ti 3d": 88, "O 2p": 7, "Sr 4d": 4, "the rest": 1}}, "structure": {"cell": {"a": 5.378, "c": 15.838}, "sites": [["Sr", "6c", 0, 0, 0.131], ["Ti", "6c", 0, 0, 0.3468], ["O", "18f", 0.007, 0.4199, 0.9276]], "relaxed_in": "r²SCAN", "starting_structure": "a calculated one from the Open Quantum Materials Database"}, "ground_state": {"method": "r²SCAN", "program": "our DFT code", "energy_above_hull_meV_per_atom": 126, "magnetic_order": "none"}, "notes_on_the_results": {"notes": ["The remaining notes are on the crystal's structure and ground state.", "The crystal lies 126 meV per atom above another structure of this formula, one from the Materials Project in space group I4/mcm."]}, "run_times": {"this_property": ["Our DFT code, r²SCAN single point with density of states, 2 runs (10 atoms, 6×6×6 k-mesh, 13×13×13 k-mesh for the density of states): 14 to 16 s each on 16 vCPUs (AMD EPYC).", "Of these, the runs added for the analysis of the shells (methods run: r²SCAN) used 4.3 vCPU-minutes.", "Of these, the runs added for the analysis of the band edges (methods run: r²SCAN) used 3.7 vCPU-minutes.", "A calculation may also rest on runs that weren't added for it."]}}